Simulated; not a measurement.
{"formula": "Ca2PdPt3Si4", "space_group": "P-4m2", "property": "Bader charges", "method": {"name": "r²SCAN, with Bader's analysis of the density", "program": "our DFT code", "known_error": "In our tests on over 100 crystals, our DFT code's and VASP's mean charges of an element differed by 0.01 e in the median, and by about 0.3 e at most, in perchlorates, where our DFT code's match a calculation with all the electrons."}, "notes": ["Sites are numbered by element in the order of the structure's list, and are given only where an element's atoms differ by 0.05 e or more.", "A Bader charge is not an oxidation state: in a salt it's usually smaller, and in an alloy it also counts how the atoms share the space.", "Our own script averages the atoms' charges, and gives any maximum of the density on a bond between two like atoms of a non-metal or metalloid to those atoms.", "Electrons between the atoms, as in an electride, count as an atom's unless the density has a maximum there.", "The values leave out spin–orbit coupling."], "values": {"mean_charges_e": {"Ca": 1.43, "Pd": -0.69, "Pt": -1.85, "Si": 0.84}, "charges_of_unlike_sites_e": {"Pt1": -1.4, "Pt2": -2.07, "Si1": 0.99, "Si2": 1.0, "Si3": 0.69}, "mean_basin_volumes_Å3": {"Ca": 12.9, "Pd": 19.4, "Pt": 25.6, "Si": 13.0}}, "structure": {"cell": {"a": 4.187, "c": 9.908}, "sites": [["Ca", "2g", 0, 0.5, 0.2542], ["Pd", "1a", 0, 0, 0], ["Pt", "1b", 0.5, 0.5, 0], ["Pt", "2g", 0, 0.5, 0.6261], ["Si", "1c", 0.5, 0.5, 0.5], ["Si", "1d", 0, 0, 0.5], ["Si", "2g", 0, 0.5, 0.8693]], "relaxed_in": "r²SCAN", "starting_structure": "a calculated one from the Alexandria database"}, "ground_state": {"method": "r²SCAN", "program": "our DFT code", "energy_above_hull_meV_per_atom": 0, "magnetic_order": "none"}, "run_times": {"this_property": ["Our DFT code, r²SCAN single point with Bader charges (10 atoms, 576 k-points): 57 s on 4 vCPUs (AMD EPYC)."]}}